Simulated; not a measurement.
{"formula": "Th8Tc3Te4S", "space_group": "R-3m", "property": "vacancy", "of": {"defect": "Te vacancy", "site": ["Te", "9e", 0.5, 0, 0], "charge": 0}, "method": {"name": "r²SCAN+rVV10 supercell, relaxed in a fixed cell", "program": "dft", "known_error": "In 25 pure metals the vacancy's energy was 0.3 eV from the measured one on average and up to 1.1 eV off; no alloy or metallic compound was checked, and of magnetic compounds only two oxides, whose O vacancies were 0.3 and 0.9 eV too high."}, "notes": ["It is in a supercell of 64 atoms that repeats every 12.3 Å.", "In the compound the chemical potential of Te is at most its element's, and wherever it is lower, the vacancy costs less by as much.", "An element's sites are numbered in the order in which the structure lists them.", "The values leave out spin–orbit coupling."], "structure": {"cell": {"a": 8.404, "c": 22.747}, "sites": [["Th", "6c", 0, 0, 0.234], ["Th", "18h", 0.1581, 0.8419, 0.0992], ["Tc", "9d", 0.5, 0, 0.5], ["Te", "3a", 0, 0, 0], ["Te", "9e", 0.5, 0, 0], ["S", "3b", 0, 0, 0.5]], "relaxed_in": "r²SCAN+rVV10", "starting_structure": "a calculated one from the Alexandria database"}, "values": {"formation_energy_with_its_atom_put_in_its_element_eV": 3.69, "the_same_with_no_atom_moved_eV": 3.74, "element_as": "trigonal Te (space group P3_121)", "change_of_net_moment_muB": 0.0}, "ground_state": {"method": "r²SCAN+rVV10", "program": "dft", "energy_above_hull_meV_per_atom": 17, "magnetic_order": "none"}, "notes_on_the_results": {"notes": ["Of the sites that DFT relaxed, the cheapest is Te2.", "Relaxing moves the nearest atoms: 6 Th by 0.01 Å outwards on average.", "A learned potential (PET-OMat) gave DFT its first guesses, and found no other low minimum by pushing the atoms around this vacancy. Also relaxed: Te1, 0.70 eV higher (its largest move is Th's 0.05 Å). That comparison is only on the relaxation's coarser k-points."]}, "run_times": {"this_property": ["The learned potential PET-OMat, relaxations of a supercell with a vacancy (63 atoms, 2 defect positions): 32 s on 16 vCPUs (AMD EPYC).", "r²SCAN+rVV10 relaxation in a fixed cell, 3 runs (3×3×3 k-mesh, 4 steps): from 67 s to 1.9 min (both of those: 63 atoms) on 16 vCPUs, summing to 4.5 min.", "r²SCAN+rVV10 single point, 8 runs: from 13 s (16 atoms, 432 k-points) to 6.0 min (63 atoms, 3×3×3 k-mesh, spin-polarised) on 16 vCPUs, summing to 21 min.", "r²SCAN+rVV10 single point (16 atoms, 108 k-points): 68 s on 4 vCPUs (Intel Xeon).", "Together these used 6.9 vCPU-hours.", "Its runs, timed or not, include those on the perfect crystal, but not any shared ones behind its element's energy."]}}